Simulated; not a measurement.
{"formula": "MgMnV4O12", "space_group": "C2", "property": "effective masses", "method": {"name": "r²SCAN+U without spin–orbit coupling or phonons, as the bare bands' conductivity masses, averaged over each edge's carriers at 300 K", "program": "The DFT code and BoltzTraP2 26.3.1"}, "notes": ["A carrier's mass is the harmonic mean over directions.", "The distance to the next band is the least at one k-point, among the states within 0.1 eV of the edge.", "A density-of-states mass is that of one band with both spins which would hold as many carriers.", "The moments are held in their order, which a real crystal may have lost at 300 K. Another order, even of nearly the same energy, can halve or double a heavy mass.", "These masses can depend strongly on the U, and with the same U two codes differed by a quarter in one of our tests. Real carriers in such a crystal may hop as small polarons, which are left out.", "Coordinates of k are in the reciprocal axes of the conventional cell.", "The remaining notes are on the crystal's structure and ground state.", "In our tests on oxides of divalent Mn or Ni, the gap in r²SCAN with a U was mostly too narrow, by up to 1.8 eV.", "r²SCAN+U can choose the wrong magnetic order, or give one to a crystal that really has none."], "caution": "Some of these results are doubtful; see the notes after them.", "values": {"electron_mass_mₑ": 11, "electron_masses_by_direction_mₑ": {"along c": 4.9, "normal to the bc plane": 28, "along b": 44}, "electron_density_of_states_mass_mₑ": 9.8, "effective_density_of_conduction_states_at_300_K_per_cm3": 7.7e+20, "conduction_bottom_at": "near k = (1, 0.05, −0.33)", "distance_to_the_next_conduction_band_of_its_spin_eV": 0.0, "distance_to_the_conduction_bottom_of_the_other_spin_eV": 0.05, "hole_mass_mₑ": 4.8, "hole_masses_by_direction_mₑ": {"at 3° from a": 2.6, "along b": 4.9, "at 3° from the normal to the ab plane": 31}, "hole_density_of_states_mass_mₑ": 3.7, "effective_density_of_valence_states_at_300_K_per_cm3": 1.8e+20, "valence_top_at": "Γ", "distance_to_the_next_valence_band_of_its_spin_eV": 0.34, "distance_to_the_valence_top_of_the_other_spin_eV": 1.3}, "structure": {"cell": {"a": 10.678, "b": 8.428, "c": 5.832, "beta": 112.27}, "sites": [["Mg", "2a", 0, -0.0043, 0], ["Mn", "2b", 0, 0.1985, 0.5], ["V", "4c", 0.203, 0.8515, 0.4601], ["V", "4c", 0.2067, 0.6549, 0.9693], ["O", "4c", 0.122, 0.1315, 0.8912], ["O", "4c", 0.1248, 0.0293, 0.4031], ["O", "4c", 0.1332, 0.3661, 0.4525], ["O", "4c", 0.1361, 0.7798, 0.1471], ["O", "4c", 0.143, 0.4827, 0.9453], ["O", "4c", 0.1536, 0.7406, 0.6678]], "relaxed_in": "r²SCAN+U (U = 1.7 eV on Mn and 1 eV on V)", "starting_structure": "a calculated one from the Materials Project"}, "ground_state": {"method": "r²SCAN+U", "program": "dft", "energy_above_hull_meV_per_atom": 81, "magnetic_order": "ferromagnetic", "kind_of_order_is_decided_in_this_method": false}, "notes_on_the_results": {"notes": ["The remaining notes are on the crystal's structure and ground state.", "Another structure of this formula, one from the Materials Project in space group C2 too but with its atoms arranged differently, lies 81 meV per atom below the crystal.", "The magnetic order is undecided, since the lowest states are too close to rank with confidence."], "on_the_method": {"known_error": "We have no test on magnets or on bands as narrow as its electrons' and holes', whose masses depend strongly on the functional and the U, and whose real carriers often hop as small polarons."}}, "run_times": {"this_property": ["r²SCAN+U single point with band energies, 6 runs (18 atoms, 192 k-points, spin-polarised): from 30 s (bands at 1 k-point) to 97 s (bands at 320 k-points) on 16 vCPUs, summing to 6.3 min.", "BoltzTraP2, band interpolation and Boltzmann transport (18 atoms, 11 bands, 497 irreducible k-points): 7 s on 4 vCPUs (AMD EPYC).", "Together these used 1.7 vCPU-hours."]}}